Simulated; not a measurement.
{"formula": "Sr2AuN", "space_group": "Cmcm", "property": "a calculation that gave no result", "of": {"calculation": "the Boltzmann equation for a metal", "settings": {"spin-orbit": true, "functional": "PBEsol"}}, "method": {"name": "An attempt at harmonic phonons and their coupling to the electrons by linear response in PBEsol, with spin–orbit coupling, and then at the Boltzmann equation", "program": "dft"}, "caution": "The crystal's structure or ground state is in some doubt; see the notes after the results.", "structure": {"cell": {"a": 3.751, "b": 19.083, "c": 5.252}, "sites": [["Sr", "4c", 0, 0.1003, 0.25], ["Sr", "4c", 0, 0.2854, 0.25], ["Au", "4c", 0, 0.4602, 0.25], ["N", "4c", 0, 0.6921, 0.25]], "relaxed_in": "r²SCAN", "starting_structure": "a measured one from the Crystallography Open Database"}, "ground_state": {"method": "r²SCAN", "program": "dft", "energy_above_hull_meV_per_atom": 3, "magnetic_order": "none"}, "notes_on_the_results": {"notes": ["No value is given. The calculation couldn't be completed. There were 2 runs, in which the phonons' mesh, the k-points and the Fermi surface's mesh stood for supercells of the following widths. At 13, 40 and 79 Å, the run couldn't be completed. At 16, 31 and 93 Å, the same happened. For the linear response, the crystal was first relaxed again in PBEsol, where its volume is 3.4% smaller. The second relaxation has no spin–orbit coupling.", "The remaining notes are on the crystal's structure and ground state.", "The ground state's bands, in r²SCAN, touch or overlap only slightly, and that functional can close a real gap."]}, "run_times": {"this_calculation": ["PBEsol single point, 2 runs (8 atoms): 9 s (48 k-points) and 28 s (480 k-points) on 4 vCPUs (Intel Xeon).", "PBEsol relaxation, 2 runs (8 atoms): 20 s (200 k-points, 2 steps) and 23 s (120 k-points, 6 steps) on 4 vCPUs (Intel Xeon).", "PBEsol+SOC DFPT electron–phonon coupling with its ground state, Boltzmann resistivity and Eliashberg equations, stopped by an error (8 atoms, 405 k-points, 15-point q-mesh): 1.7 h on 60 vCPUs (Intel Xeon).", "PBEsol+SOC DFPT electron–phonon coupling with its ground state, Boltzmann resistivity and Eliashberg equations, unfinished (8 atoms, 288 k-points, 36-point q-mesh): 20 h on 60 vCPUs (Intel Xeon).", "Together these used 1303 vCPU-hours."]}}